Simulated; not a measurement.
{"formula": "YAu11Ga", "space_group": "C2/m", "property": "relaxed structure and formation energy", "method": {"name": "r²SCAN", "program": "dft", "known_error": "On alloys and other crystals with few anions or none in our tests, it missed measured formation enthalpies by 0.05 eV per atom and volumes by 1.5% on average. Its competing phases and elements may have used any of our builds. Put on one zero, their energies agreed within 0.13 meV per atom in nine of ten, but about one magnetic run in fifty ended in another state."}, "notes": ["A learned potential took the relaxation's first steps, and DFT finished it. No distortion of lower symmetry was looked for, except any that an order of spins or orbitals brings, so the crystal may be unstable against one.", "The values with spin–orbit coupling rest on a further run, with no atom moved. All the others leave it out.", "The hull is built from a list of measured and predicted phases of these elements, in the same method. Most of those were relaxed by a learned potential and then loosely by DFT, which in a few left the potential's cell as it was.", "In our tests the cohesive energies of 22 transition metals missed by 0.4 eV per atom on average, and a compound carries its elements' errors in proportion.", "The states at the Fermi level are averaged over about 0.1 eV.", "A label such as Au1 counts that element's sites, in the structure's order.", "The formation energy is relative to hcp Y (ferromagnetic in r²SCAN, unlike the real metal; the moments lower that metal by about 40 meV per Y atom), fcc Au and α-Ga.", "Our list of phases has no other structure of this formula, so none was compared."], "values": {"formation_energy_eV_per_atom": -0.218, "energy_above_hull_meV_per_atom": 59, "cohesive_energy_eV_per_atom": 3.65, "band_gap_eV": 0.0, "states_at_fermi_level_per_eV_per_atom": 0.32, "unenhanced_sommerfeld_coefficient_mJ_per_K2_per_mol_of_atoms": 0.74, "density_g_per_cm3": 15.86, "volume_Å3_per_atom": 18.72, "magnetic_order": "none", "formation_energy_with_spin_orbit_eV_per_atom": -0.224, "band_gap_with_spin_orbit_eV": 0.0, "states_at_fermi_level_with_spin_orbit_per_eV_per_atom": 0.32, "dimensions_of_bonding": 3, "is_polar": false, "nearest_neighbours_Å": {"Au–Ga": 2.56, "Au–Au": 2.72, "Y–Au": 3.28}, "neighbours": {"Y": "18 Au at 3.28 to 3.67 Å and 2 Ga at 3.66 Å", "Au1": "2 Ga at 2.72 Å, 8 Au (4 at 2.79 and 4 at 2.89 Å) and 2 Y at 3.47 Å [icosahedron]", "Au2": "10 Au at 2.72 to 2.88 Å and 2 Y at 3.67 Å [icosahedron]", "Au3": "1 Ga at 2.56 Å, 9 Au at 2.76 to 3.18 Å and 2 Y at 3.30 and 3.44 Å [distorted icosahedron]", "Au4": "11 Au at 2.79 to 3.45 Å, 1 Ga at 3.00 Å and 1 Y at 3.28 Å", "Ga": "10 Au (4 at 2.56, 2 at 2.72 and 4 at 3.00 Å) and 2 Y at 3.66 Å [distorted icosahedron]"}, "lowest_mixture_of_other_formulas": [{"formula": "YAu6", "space_group": "P4_2/ncm", "share_of_atoms": 0.538, "formation_energy_eV_per_atom": -0.448, "structure_is_by_analogy": true}, {"formula": "Au", "share_of_atoms": 0.269}, {"formula": "Au3Ga2", "space_group": "Pnma", "share_of_atoms": 0.192, "formation_energy_eV_per_atom": -0.187, "structure_is_from": "Alexandria"}], "energy_above_that_mixture_meV_per_atom": 59}, "structure": {"cell": {"a": 5.445, "b": 13.612, "c": 6.939, "beta": 108.8}, "sites": [["Y", "2a", 0, 0, 0], ["Au", "2c", 0, 0, 0.5], ["Au", "4e", 0.25, 0.25, 0], ["Au", "8j", 0.0722, 0.3969, 0.2151], ["Au", "8j", 0.1462, 0.1724, 0.3493], ["Ga", "2d", 0, 0.5, 0.5]], "relaxed_in": "r²SCAN", "before_relaxation": {"source": "a calculated one from the Alexandria database", "space_group": "C2/m", "cell": {"a": 5.486, "b": 13.633, "c": 7.088, "beta": 108.73}, "sites": [["Y", "2a", 0, 0, 0], ["Au", "2c", 0, 0, 0.5], ["Au", "4e", 0.25, 0.25, 0], ["Au", "8j", 0.0753, 0.3965, 0.2153], ["Au", "8j", 0.1484, 0.173, 0.3486], ["Ga", "2d", 0, 0.5, 0.5]]}}, "notes_on_the_results": {"notes": ["No lower state came from starting with parallel spins."]}, "run_times": {"relaxation_and_ground_state": ["The learned potential PET-MAD, first guess at the structure, which DFT may not use (13 atoms): 23 s on 4 vCPUs (Intel Xeon).", "r²SCAN single point, 2 runs (13 atoms): 37 s (40 k-points, spin-polarised) and 37 s (160 k-points, light settings) on 4 vCPUs (Intel Xeon).", "r²SCAN single point, 3 runs (13 atoms): from 13 s (160 k-points, spin-polarised, light settings) to 21 s (420 k-points) on 16 vCPUs (Intel Xeon), summing to 51 s.", "r²SCAN relaxation, 2 runs (13 atoms, 5 steps): 21 s (192 k-points) and 48 s (420 k-points) on 16 vCPUs (Intel Xeon).", "r²SCAN single point with band energies (13 atoms, 240 k-points, bands at 294 k-points): 51 s on 16 vCPUs (Intel Xeon).", "r²SCAN single point with density of states (13 atoms, 81 k-points, 648-point k-mesh for the density of states): 13 s on 16 vCPUs (Intel Xeon).", "r²SCAN+SOC single point with density of states (13 atoms, 81 k-points, 648-point k-mesh for the density of states): 1.9 min on 16 vCPUs (Intel Xeon).", "Together these used 85 vCPU-minutes."]}}